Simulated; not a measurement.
{"formula": "CsLaTa2O7", "space_group": "P4/mmm", "property": "relaxed structure and formation energy", "method": {"name": "r²SCAN", "program": "dft", "known_error": "On oxides and halides in our tests, it missed measured formation enthalpies by 0.07 eV per atom and volumes by 1% on average. Its competing phases and elements may have used any of our builds. Put on one zero, their energies agreed within 0.13 meV per atom in nine of ten, but about one magnetic run in fifty ended in another state."}, "notes": ["A learned potential took the relaxation's first steps, and DFT finished it. No distortion of lower symmetry was looked for, except any that an order of spins or orbitals brings, so the crystal may be unstable against one.", "The values with spin–orbit coupling rest on a further run, with no atom moved. All the others leave it out.", "The hull is built from a list of measured and predicted phases of these elements, in the same method. Most of those were relaxed by a learned potential and then loosely by DFT, which in a few left the potential's cell as it was.", "In our tests the cohesive energies of 22 transition metals missed by 0.4 eV per atom on average, and a compound carries its elements' errors in proportion.", "A label such as O1 counts that element's sites, in the structure's order.", "The formation energy is relative to bcc Cs, double hcp La, bcc Ta and O₂ molecules.", "Our list of phases has no other structure of this formula, so none was compared.", "The gap in r²SCAN is typically 20 to 30% too narrow, by our tests."], "structure": {"cell": {"a": 3.895, "c": 11.415}, "sites": [["Cs", "1a", 0, 0, 0], ["La", "1b", 0, 0, 0.5], ["Ta", "2h", 0.5, 0.5, 0.3013], ["O", "1d", 0.5, 0.5, 0.5], ["O", "2h", 0.5, 0.5, 0.1452], ["O", "4i", 0, 0.5, 0.3381]], "relaxed_in": "r²SCAN", "before_relaxation": {"source": "a calculated one, made by putting other elements into a structure from the Materials Project or the Crystallography Open Database and relaxing it with the learned potential PET-OMat", "space_group": "P4/mmm", "cell": {"a": 3.928, "c": 11.522}, "sites": [["Cs", "1a", 0, 0, 0], ["La", "1b", 0, 0, 0.5], ["Ta", "2h", 0.5, 0.5, 0.3034], ["O", "1d", 0.5, 0.5, 0.5], ["O", "2h", 0.5, 0.5, 0.147], ["O", "4i", 0, 0.5, 0.3396]]}}, "values": {"formation_energy_eV_per_atom": -3.216, "energy_above_hull_meV_per_atom": 3, "cohesive_energy_eV_per_atom": 6.89, "band_gap_eV": 2.82, "gap_is_direct": false, "least_direct_gap_eV": 3.0, "density_g_per_cm3": 7.15, "volume_Å3_per_atom": 15.75, "magnetic_order": "none", "formation_energy_with_spin_orbit_eV_per_atom": -3.214, "band_gap_with_spin_orbit_eV": 2.82, "least_direct_gap_with_spin_orbit_eV": 2.96, "dimensions_of_bonding": 3, "is_polar": false, "nearest_neighbours_Å": {"Ta–O": 1.78, "La–O": 2.69, "Cs–O": 3.21}, "neighbours": {"Cs": "8 O at 3.21 Å [CsO₈ cube]", "La": "12 O (8 at 2.69 and 4 at 2.75 Å) [LaO₁₂ cuboctahedron]", "Ta": "6 O (1 at 1.78, 4 at 1.99 and 1 at 2.27 Å) [TaO₆ octahedron, uneven bonds, angles 78 to 102°]", "O1": "2 Ta at 2.27 Å (180° apart) and 4 La at 2.75 Å", "O2": "1 Ta at 1.78 Å and 4 Cs at 3.21 Å", "O3": "2 Ta at 1.99 Å (156° apart) and 2 La at 2.69 Å"}, "shortest_distances_of_other_pairs_Å": {"La–Ta": 3.57, "Cs–Cs": 3.9, "La–La": 3.9, "Ta–Ta": 3.9}, "lowest_mixture_of_other_formulas": [{"formula": "LaTaO4", "space_group": "P2_1/c", "share_of_atoms": 0.545, "formation_energy_eV_per_atom": -3.521, "structure_is_from": "the Materials Project"}, {"formula": "Cs8Ta6O19", "space_group": "I4/m", "share_of_atoms": 0.273, "formation_energy_eV_per_atom": -2.771, "structure_is_from": "the Materials Project"}, {"formula": "Cs3Ta5O14", "space_group": "Pbam", "share_of_atoms": 0.182, "formation_energy_eV_per_atom": -2.985, "structure_is_from": "the Materials Project"}], "energy_above_that_mixture_meV_per_atom": 3}, "notes_on_the_results": {"notes": ["Through its 12 O, La shares faces with 4 La and 8 Ta, and corners with 4 La. Through its 6 O, Ta shares faces with 4 La, and corners with 5 Ta (Ta–O–Ta 156 to 180°). That count leaves out Cs.", "The relaxed crystal is itself among the listed phases, one from our own calculations.", "No moments survive from a start with parallel spins.", "The band gap is indirect, from M to Γ. The least direct gap lies at Γ."]}, "run_times": {"relaxation_and_ground_state": ["r²SCAN single point, 3 runs (11 atoms): from 8 s (50 k-points, spin-polarised) to 17 s (256 k-points) on 4 vCPUs, summing to 35 s.", "r²SCAN relaxation (11 atoms, 50 k-points, 6 steps): 15 s on 4 vCPUs (AMD EPYC).", "r²SCAN single point with band energies, 2 runs (11 atoms, 50 k-points): 8 s (bands at 14 k-points) and 11 s (bands at 44 k-points) on 4 vCPUs.", "r²SCAN+SOC single point with band energies (11 atoms, 32 k-points, bands at 10 k-points): 24 s on 4 vCPUs (Intel Xeon).", "Together these used 6.2 vCPU-minutes."]}}